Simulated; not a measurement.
{"formula": "Ca6Sb2PS", "space_group": "P2_1/c", "property": "plasma frequency and Fermi velocity", "method": {"name": "r²SCAN+rVV10", "program": "The DFT code and BoltzTraP2 26.3.1", "known_error": "In our tests on 28 metals, its plasma frequencies missed the measured ones by 13% in the median and were mostly too high, most of all in the magnets Fe and FeSn, at 1.7 and 2.6 times the measured."}, "notes": ["BoltzTraP2 interpolated the bands from 5405 irreducible k-points. The sums over the Fermi surface are at 300 K, without spin–orbit coupling. The plasma frequency is Drude's, unscreened. All electrons are taken to have one mean free path λ, which isn't calculated. Correlations that make electrons heavier are left out.", "These are the figures of the magnetic order that is given, and can change much with that order."], "caution": "Some of these results are doubtful; see the notes after them.", "values": {"plasma_frequency_eV": 0.82, "rms_fermi_velocity_1e5_m_per_s": 2.06, "resistivity_times_mean_free_path_1e-16_ohm_m2": 164, "lowest_plasma_frequency_eV": 0.7, "highest_plasma_frequency_eV": 1.0, "resistivity_times_mean_free_path_along_best_axis_1e-16_ohm_m2": 120, "resistivity_times_mean_free_path_along_worst_axis_1e-16_ohm_m2": 215, "spin_polarisation_of_current_percent": 99}, "structure": {"cell": {"a": 7.128, "b": 8, "c": 12.55, "beta": 124.53}, "sites": [["Ca", "4e", 0.1271, 0.0448, 0.2492], ["Ca", "4e", 0.2375, 0.6943, 0.058], ["Ca", "4e", 0.3786, 0.1875, 0.0596], ["Sb", "4e", 0.285, 0.091, 0.7476], ["P", "2a", 0, 0, 0], ["S", "2d", 0.5, 0, 0.5]], "relaxed_in": "r²SCAN+rVV10", "starting_structure": "a calculated one from the Alexandria database"}, "ground_state": {"method": "r²SCAN+rVV10", "program": "dft", "energy_above_hull_meV_per_atom": 110, "magnetic_order": "ferromagnetic", "kind_of_order_is_decided_in_this_method": false}, "notes_on_the_results": {"notes": ["The plasma frequency is 1.00 eV at 5° from the normal to the ab plane, 0.73 along b and 0.70 at 5° from a, with a root mean square of 0.82.", "The resistivity times λ is 120 × 10⁻¹⁶ Ω m² at 4° from the normal to the ab plane, 190 along b and 215 at 4° from a, with a harmonic mean of 164.", "The mean plasma frequency is 0.82 eV for the majority spin and 0.04 eV for the minority spin, which add in squares. In these sums the two spins have 0.18 and 0.00 states per eV and atom. With one relaxation time, the current's spin polarisation is 99%, in favour of the majority spin.", "In this method it has few carriers, whose number rests on a slight overlap of the bands, so these figures are only rough.", "The remaining notes are on the crystal's structure and ground state.", "DFT often gives a metal weak moments that the real one lacks, so this one's may not be real."]}, "run_times": {"this_property": ["r²SCAN+rVV10 single point with band energies, 19 runs (20 atoms, 160 k-points, spin-polarised): from 93 s (bands at 45 k-points) to 7.5 min (bands at 773 k-points) on 16 vCPUs, summing to 77 min.", "BoltzTraP2, band interpolation and Boltzmann transport, 5 runs (20 atoms, 10 bands): from 3 s (45 irreducible k-points) to 30 s (1,984 irreducible k-points) on 4 vCPUs (AMD EPYC), summing to 44 s.", "BoltzTraP2, band interpolation and Boltzmann transport (20 atoms, 10 bands, 5,405 irreducible k-points): 79 s on 32 vCPUs (AMD EPYC).", "Together these used 21 vCPU-hours."]}}